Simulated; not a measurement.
{"material": "amorphous Zr₅₆La₃₄Y₁₀ oxide", "family": "amorphous high-κ oxides", "design": {"base": "Zr", "second": "Y", "second_percent": 10, "third": "La", "third_percent": 34, "fourth": null, "fourth_percent": 0, "nitrogen": 0}, "nominal_atomic_percent": {"La": 12.23, "O": 64.03, "Y": 3.6, "Zr": 20.14}, "method": "One cell of this glass, which learned potentials quenched from the melt and DFT then relaxed. One cell's values scatter about the glass's. Springs kept the hot anions from pairing. So fast a quench leaves more disorder than a real glass has, and the composition may really crystallise or unmix. VASP then calculated the cells in r²SCAN+rVV10 at one k-point, without spin. A cell counts as relaxed if no force is over 0.15 eV/Å. A learned potential proposes how the ions follow a strain or a field, and directions in which it slides are pinned. That can leave one cell's modulus a fifth too high. The moduli are Voigt's averages, an upper bound. Neighbours are counted within 1.32 times the cation's usual distance to its three nearest anions, and their means are over the cations. The mean bond length averages each kind of bond's median. The formation energy is from the elements' crystals and molecules, whose runs had their own cutoff and k-meshes, with no correction. The electrons' responses are plain r²SCAN's. The spectrum is of independent electrons on a finer mesh, with the empty bands raised by HSE06's shift. Tauc's line is fitted where α is 30,000 to 200,000 per cm, and no gap is given where it ends well below the cells' lowest transitions. The index is at 633 nm, from ε∞ in a finite field, with that spectrum's dispersion.", "check_against_measurements": {"summary": "Against measurements on dense films and bulk glasses of oxides and oxynitrides, this method's mean error, and its root-mean-square error in a change, were: density 1% low and 5% (45 cases); Young's modulus 18% low and 21% (29 cases); index 1% high and 3% (34 cases); dielectric constant κ 3% low and 37% (76 cases); Tauc gap 13% low and 23% (31 cases, and 1 with no value). Over amorphous materials of all sorts, they were 1% high and 2% for 50 bond lengths, and 1% high and 13% for 53 coordination numbers. No formation energy or thermal conductivity was compared.", "properties": {"density": {"bar": "met", "least_change_taken_as_resolved": "12%"}, "Young's modulus": {"bar": "missed, with an error in a change of 21% (23% among films), against a bar of 11% and 64% for predicting no change", "least_change_taken_as_resolved": "26%"}, "refractive index": {"bar": "missed, with an error in a change of 4.1% among films, against a bar of 3.5% and 19% for predicting no change", "least_change_taken_as_resolved": "7%"}, "dielectric constant κ": {"bar": "missed, with an error in a change of 37% (45% among films), against a bar of 15% and 90% for predicting no change", "least_change_taken_as_resolved": "57%"}, "Tauc gap": {"bar": "missed, with an error in a change of 23%, against a bar of 9% and 39% for predicting no change", "least_change_taken_as_resolved": "26%"}, "mean bond length": {"bar": "missed, with an error in a change of 2.7% among films, against a bar of 2% and 22% for predicting no change", "least_change_taken_as_resolved": "4%"}, "mean coordination number": {"bar": "missed, with an error in a change of 13% (15% among films), against a bar of 10% and 69% for predicting no change", "least_change_taken_as_resolved": "17%"}}}, "known_limit": "In the comparison with measurements, five of nine films with much La or Zr had a calculated κ of 1.6 to 1.8 times the measured one, though two of LaLuO₃ had a third too little. So a rise in κ that comes from adding either may not be real.", "atoms_in_the_cell": {"La": 12, "O": 64, "Y": 4, "Zr": 20}, "density_g_per_cm3": 5.78, "youngs_modulus_gpa": 120.237, "mean_coordination": 6.611, "mean_bond_length_angstrom": 2.289, "formation_energy_ev_per_atom": -3.723, "bulk_modulus_gpa": 112.966, "shear_modulus_gpa": 45.455, "failures": [], "structure_from_the_learned_potential": {"cubic_cell_side_angstrom": 11.22, "positions_angstrom": {"La": [[7.896, 1.939, 9.134], [6.195, 6.277, 4.656], [3.62, 0.421, 9.435], [4.883, 3.57, 6.931], [0.1, 0.191, 8.428], [4.042, 11.058, 3.106], [9.73, 6.598, 6.206], [1.065, 9.664, 0.632], [6.93, 1.74, 4.121], [2.063, 5.586, 5.668], [8.342, 3.914, 1.631], [2.069, 1.274, 5.623]], "O": [[3.611, 2.79, 10.201], [10.658, 7.878, 4.315], [1.069, 7.079, 2.189], [9.491, 6.039, 0.575], [8.896, 2.845, 4.25], [3.94, 5.811, 3.873], [6.208, 10.741, 2.376], [9.739, 1.167, 7.1], [2.151, 1.672, 7.995], [3.464, 5.467, 10.259], [5.152, 8.486, 3.754], [1.542, 0.885, 10.856], [4.518, 9.521, 10.296], [5.724, 4.595, 8.853], [7.86, 8.169, 5.155], [5.297, 1.607, 8.281], [7.489, 10.854, 8.065], [7.102, 10.686, 5.304], [8.818, 10.446, 3.115], [5.87, 7.331, 9.901], [1.263, 3.452, 0.301], [9.679, 0.651, 10.181], [10.868, 4.63, 5.721], [0.752, 5.397, 9.78], [10.242, 8.829, 1.151], [10.559, 2.78, 2.076], [4.981, 10.04, 7.714], [0.038, 2.214, 4.932], [6.404, 2.799, 11.0], [6.826, 0.031, 10.591], [4.599, 0.872, 5.338], [2.769, 9.463, 2.249], [4.099, 0.637, 0.677], [7.837, 7.742, 2.248], [8.028, 5.84, 9.643], [5.038, 6.676, 6.681], [1.788, 7.617, 10.83], [10.19, 6.688, 8.488], [7.239, 2.155, 6.516], [10.803, 0.294, 1.307], [2.486, 8.05, 4.866], [2.676, 4.504, 7.62], [7.548, 5.611, 6.473], [1.65, 4.55, 3.328], [0.871, 7.358, 6.797], [5.291, 2.218, 2.563], [7.422, 8.272, 7.911], [2.678, 1.866, 2.914], [9.138, 3.878, 7.997], [9.702, 5.376, 3.194], [7.873, 8.863, 10.763], [1.99, 10.185, 6.7], [0.419, 9.375, 9.449], [3.721, 4.047, 1.346], [10.242, 9.513, 6.629], [5.718, 3.913, 4.57], [9.274, 3.349, 10.855], [0.057, 2.809, 9.281], [2.929, 7.712, 8.528], [3.148, 3.38, 5.288], [0.765, 10.794, 4.258], [3.837, 6.988, 1.174], [7.996, 1.495, 1.731], [6.494, 5.388, 0.822]], "Y": [[3.671, 8.561, 6.76], [8.854, 10.542, 0.708], [1.927, 5.588, 0.762], [10.351, 0.786, 3.35]], "Zr": [[11.056, 3.931, 3.697], [5.904, 0.388, 6.817], [2.778, 2.212, 0.905], [7.254, 9.273, 3.461], [9.927, 4.914, 9.563], [10.887, 2.02, 0.067], [9.492, 2.878, 6.25], [7.705, 6.928, 0.16], [3.387, 7.682, 2.984], [5.093, 4.405, 10.833], [8.277, 9.592, 6.615], [1.925, 3.611, 9.213], [3.934, 3.717, 3.455], [6.648, 6.299, 8.134], [0.719, 9.133, 5.384], [10.306, 7.25, 2.4], [0.832, 7.479, 8.913], [3.818, 7.583, 10.387], [6.135, 1.153, 0.917], [6.447, 9.482, 9.469]]}}, "structure_relaxed_by_dft": {"cubic_cell_side_angstrom": 11.185, "positions_angstrom": {"La": [[7.835, 1.957, 9.12], [6.225, 6.232, 4.607], [3.589, 0.414, 9.395], [4.907, 3.578, 6.883], [0.079, 0.199, 8.398], [4.003, 11.01, 3.107], [9.711, 6.599, 6.168], [1.056, 9.629, 0.628], [6.918, 1.69, 4.08], [2.059, 5.566, 5.639], [8.283, 3.897, 1.648], [2.054, 1.289, 5.615]], "O": [[3.603, 2.771, 10.181], [10.629, 7.881, 4.3], [1.065, 7.078, 2.185], [9.48, 6.013, 0.588], [8.841, 2.88, 4.213], [3.943, 5.787, 3.838], [6.19, 10.723, 2.389], [9.68, 1.152, 7.047], [2.123, 1.689, 7.975], [3.415, 5.411, 10.207], [5.138, 8.465, 3.75], [1.528, 0.88, 10.812], [4.499, 9.483, 10.267], [5.731, 4.561, 8.832], [7.847, 8.147, 5.153], [5.276, 1.61, 8.249], [7.46, 10.816, 8.048], [7.076, 10.651, 5.289], [8.796, 10.421, 3.119], [5.858, 7.3, 9.855], [1.252, 3.445, 0.316], [9.636, 0.66, 10.141], [10.842, 4.624, 5.714], [0.756, 5.411, 9.775], [10.186, 8.808, 1.142], [10.517, 2.78, 2.063], [4.966, 10.0, 7.699], [0.013, 2.211, 4.91], [6.372, 2.792, 10.995], [6.795, 0.02, 10.556], [4.573, 0.86, 5.325], [2.782, 9.42, 2.202], [4.073, 0.611, 0.676], [7.816, 7.693, 2.273], [8.02, 5.825, 9.626], [5.054, 6.616, 6.642], [1.79, 7.599, 10.796], [10.167, 6.657, 8.453], [7.209, 2.152, 6.484], [10.77, 0.299, 1.295], [2.494, 8.035, 4.838], [2.674, 4.52, 7.587], [7.545, 5.545, 6.435], [1.625, 4.542, 3.31], [0.878, 7.348, 6.761], [5.262, 2.204, 2.542], [7.43, 8.231, 7.886], [2.654, 1.845, 2.908], [9.072, 3.843, 7.998], [9.635, 5.377, 3.213], [7.846, 8.834, 10.747], [2.018, 10.165, 6.681], [0.438, 9.362, 9.419], [3.701, 4.029, 1.344], [10.244, 9.497, 6.62], [5.728, 3.892, 4.513], [9.213, 3.334, 10.836], [0.042, 2.883, 9.265], [2.934, 7.681, 8.488], [3.145, 3.373, 5.271], [0.811, 10.769, 4.226], [3.838, 6.924, 1.154], [7.968, 1.473, 1.717], [6.466, 5.374, 0.841]], "Y": [[3.69, 8.513, 6.721], [8.819, 10.525, 0.693], [1.907, 5.568, 0.781], [10.345, 0.772, 3.338]], "Zr": [[10.991, 3.925, 3.697], [5.881, 0.38, 6.797], [2.759, 2.191, 0.902], [7.229, 9.243, 3.469], [9.914, 4.883, 9.55], [10.838, 2.034, 0.073], [9.39, 2.884, 6.235], [7.691, 6.902, 0.17], [3.389, 7.649, 2.96], [5.065, 4.386, 10.81], [8.277, 9.578, 6.609], [1.943, 3.647, 9.193], [3.933, 3.7, 3.435], [6.662, 6.26, 8.106], [0.742, 9.112, 5.373], [10.254, 7.238, 2.398], [0.833, 7.458, 8.884], [3.808, 7.552, 10.349], [6.096, 1.125, 0.914], [6.428, 9.44, 9.442]]}}, "run_times": ["melt and quench on the learned potential PET-MAD-S 1.6 (with VASP's single points, to correct its pressure), 6 runs (100 to 103 atoms): 6,894 to 12,131 s each on 4 vCPUs (AMD EPYC, Intel Xeon).", "r²SCAN+rVV10 relaxation in VASP, 6 runs (100 to 103 atoms): 515 to 2,996 s each on 16 vCPUs (AMD EPYC, Intel Xeon).", "r²SCAN response to a field in VASP, 4 runs (100 to 103 atoms): 3,515 to 6,155 s each on 16 vCPUs (AMD EPYC).", "r²SCAN+rVV10 force constants in VASP, 4 runs (100 to 103 atoms): 738 to 1,758 s each on 16 vCPUs (AMD EPYC, Intel Xeon).", "r²SCAN+rVV10 elastic constants in VASP, 6 runs (100 to 103 atoms): 1,311 to 3,487 s each on 16 vCPUs (AMD EPYC).", "HSE06 levels in VASP, 4 runs (100 to 103 atoms): 334 to 609 s each on 16 vCPUs (AMD EPYC).", "r²SCAN optical spectrum in VASP, 4 runs (100 to 103 atoms): 817 to 1,560 s each on 16 vCPUs (AMD EPYC, Intel Xeon)."]}